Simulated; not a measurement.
{"formula": "ScAlN2", "space_group": "Pmc2_1", "property": "point defect", "of": {"defect": "Nd on Sc's site"}, "method": {"name": "r²SCAN supercell at one k-point, searched from several starting structures in PBEsol, relaxed in VASP, given its energies by single points in our DFT code, corrected for its size, and set against HSE06's band edges, with the 4f electrons of Nd held in the core, as many as Nd³⁺ has", "program": "VASP 6.6.1 for the supercells' structures, with our DFT code for their energies, our DFT code for the band edges and the permittivity, and pydefect 0.10.1 for the correction", "known_error": "This sort of defect wasn't checked systematically, but donors' levels deeper than 0.1 eV were 0.4 eV from measured ones on average, and anion vacancies' 0.6 eV; any level at which the 4f shell of Nd gains or loses an electron is missing, and so is any charge that needs one, and localised holes were up to 0.8 eV too deep; formation energies were 0.5 eV off for Schottky and Frenkel pairs, nearly all in halides, and a like calculation of neutral oxygen vacancies was 0.8 eV off. All those tests but the oxygen vacancies' had VASP's energies for the supercells, and not our DFT code's. The cells weren't relaxed again in our DFT code, which would usually change the energies only slightly."}, "notes": ["Charges from +2 to −2 were calculated, in a supercell of 64 atoms whose images lie 9.9 Å apart. There, at one mean-value k-point, away from Γ, VASP relaxed 14 defect structures with PBEsol, and then, with r²SCAN, the best at each charge that the defect held. A relaxation stops, often at its first step in the second functional, once it is predicted to gain under 4 meV more in the first or 8 meV in the second, and that gain is counted. One that runs out of steps may have up to 50 meV left. The size correction (after Kumagai and Oba) uses a static permittivity of 9.8 to 15.4 by axis.", "The 4f electrons of Nd are held in the core, so any band edge, level or trapping that they would bring is left out.", "An electron that might trap itself beside it wasn't sought. Only the nearest neighbours are listed, so longer bonds may be left out. HSE06 often makes so wide a gap too narrow, by a few tenths of an eV or, in the widest, by over 2 eV, so levels may lie further from one edge or both than is given, and one just inside the true gap may be missed. The edges' error also passes into the formation energies of charged states, and of those with a shallow or localised carrier.", "The remaining notes are on the crystal's structure and ground state.", "The gap in r²SCAN is typically 20 to 30% too narrow, by our tests."], "caution": "Some of these results are doubtful; see the notes after them.", "values": {"host_band_gap_eV": 4.22, "stable_charges": [1, 0], "transition_levels": [{"charges": "+1/0", "above_valence_band_eV": 0.33, "below_conduction_band_eV": 3.89, "kind": "hole localised at the defect"}], "formation_energy_with_fermi_level_at_valence_band_top_eV": {"+1": 0.44, "0": 0.77}, "formation_energy_with_fermi_level_in_mid_gap_eV": 0.77, "growth_for_these_energies": {"favours_the_defect": "most", "chemical_potentials_from_elements_at_0_K_eV": {"Nd": -2.15, "Sc": -3.33}, "in_equilibrium_with": ["the phases into which the crystal would decompose, in its place", "solid AlN from the Materials Project", "solid NdN from the Materials Project"]}, "unpaired_electrons_outside_4f_shells": {"+1": 1, "0": 0}}, "structure": {"cell": {"a": 3.323, "b": 5.904, "c": 4.952}, "sites": [["Sc", "2a", 0, 0.1755, 0], ["Al", "2b", 0.5, 0.3403, 0.4814], ["N", "2a", 0, 0.1831, 0.5643], ["N", "2b", 0.5, 0.3594, 0.1015]], "relaxed_in": "r²SCAN", "starting_structure": "an ordered model of a disordered alloy, made by putting other elements into a structure from the Materials Project or the Crystallography Open Database and relaxing it with the learned potential PET-OMat"}, "ground_state": {"method": "r²SCAN", "program": "our DFT code", "energy_above_hull_meV_per_atom": 197, "magnetic_order": "none"}, "notes_on_the_results": {"notes": ["Aligned by the mean electrostatic potential, HSE06's valence-band top lies 0.62 eV below r²SCAN's, and its conduction-band bottom 0.20 eV above r²SCAN's, whose gap is 3.41 eV with the supercell's settings. Unless it is said below, a deep level stays put while those edges move, so its depth changes by that edge's shift.", "The formation energies and levels are from single points in our DFT code with r²SCAN, at the same k-point, on the structures that VASP relaxed: the perfect cell's and the defect's at charges of +2, +1 and 0, and also as the trapped hole distorts it. The elements' energies are our DFT code's too, as the chemical potentials are. The structures, the spins, the orbitals that decide which states count and the relaxation that follows a capture are VASP's. So are r²SCAN's own gap and band edges above. Our DFT code holds the 4f electrons of Nd in the core too, with an f projector that was set by agreement with VASP.", "At the level (+1/0) the hole is localised on a single N (one with 2 Al, 1 Nd and 1 Sc neighbours). Its energy is taken from the orbital that it empties, in the distorted cell with that orbital filled, since r²SCAN would spread it out, and moves with the valence-band top from r²SCAN to HSE06. In our tests holes that spread this far over their neighbours came out 0.2 to 0.3 eV too deep in a cell of the usual size.", "At a charge of 0, it has 4 N at 2.25 to 2.41 Å, where Sc had 4 N at 2.05 to 2.16 Å. At a charge of +1 the defect has the localised hole. 47% of its orbital is on one N, with 13% on one Nd nearby. The N's 2 bonds to Al, of 1.90 Å, lengthen by 0.04 Å, its bond to Sc, of 2.14 Å, lengthens by 0.13 Å, and its bond to Nd, of 2.33 Å, hardly changes.", "These energies put the crystal 197 meV per atom above its competing phases of other formulas, so it is taken as level with them, which narrows the chemical potentials' range or fixes them.", "The following capture's numbers are only for information, and aren't settled, since the carrier is loosely trapped, and in GaN such a one's emission came out 0.8 eV too low. At a charge of +1 the defect can capture an electron from the conduction-band bottom, which frees 3.89 eV. The atoms then move, by 2.4 amu^½ Å in mass-weighted distance, and give 0.57 eV to phonons, so the emission peaks at 3.33 eV. Of that relaxation, 0.19 eV is the correction for the cell's size, mostly for the ions' polarisation beyond it. The motion and its forces are only those within the cell. By the forces that set off that motion, the phonons' mean energy is 59 meV, and so the Huang–Rhys factor is 9.5. That makes the band 0.43 eV wide at half its height in the cold, and 0.48 eV at 300 K. The two states' parabolas cross 4.9 eV up, which is the classical barrier to capture without light. Any error in HSE06's gap passes into these energies.", "N₂ is taken as no richer than at 1000 K and 1 bar, and all else is at 0 K. No growth is in equilibrium with so unstable a crystal. Its own atoms' chemical potentials are on average 0.20 eV higher than those that are used, and one element's may be several times that, which would shift the formation energies, but not the levels.", "The remaining notes are on the crystal's structure and ground state.", "Another structure of this formula, one from the Materials Project in space group Pna2_1, lies 20 meV per atom below the crystal."]}, "run_times": {"this_property": ["Our DFT code, r²SCAN single point, 2 runs: 6 s (8 atoms, 90 k-points) and 31 s (64 atoms, 1 k-point) on 4 vCPUs (Intel Xeon).", "Our DFT code, r²SCAN single point, 4 runs (64 atoms, 1 k-point): from 10 s to 16 s (spin-polarised, charged cell) on 16 vCPUs (Intel Xeon), summing to 46 s.", "Our DFT code, HSE06 single point with band energies (8 atoms, 64 k-points, bands at 2 k-points): 16 s on 16 vCPUs (AMD EPYC).", "Our DFT code, r²SCAN single point with band energies, 2 runs (8 atoms, 250 k-points): 10 s (bands at 4 k-points) and 21 s (bands at 18 k-points) on 4 vCPUs (Intel Xeon).", "Our DFT code, r²SCAN DFPT Γ-point phonons, permittivity and Born charges with their ground state (8 atoms, 90 k-points, further k-points of its own for the field's response): 10 s on 16 vCPUs (AMD EPYC).", "pydefect, finite-size charge corrections, 22 runs: 2 to 4 s each on 4 vCPUs, summing to 56 s.", "Its runs, timed or not, include those on the perfect crystal, and any on an element, but not those behind its hull of competing phases."]}}